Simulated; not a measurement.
{"formula": "La2Pd4AlSn", "space_group": "P-3m1", "property": "Mössbauer parameters", "of": {"nucleus": "119Sn"}, "method": {"name": "r²SCAN", "program": "dft", "known_error": "In our tests its isomer shifts missed 27 measured ones by 0.12 mm/s on average, and its splittings were typically a quarter off, and too large for tin(II)."}, "notes": ["The parameters are for atoms at rest. Velocities are for the γ ray of 23.87 keV. The splitting has the sign of eQVzz, for the excited level's tabulated quadrupole moment Q of −132 mb (Stone, IAEA, INDC(NDS)-0833, 2021).", "The isomer shift is against CaSnO₃ or SnO₂, from the density at the nucleus by a straight line that is fitted to the measured shifts of 27 sites. How well it ranks similar crystals hasn't been tested.", "Spin–orbit coupling is left out, which can move the gradients at and beside Sn. In our tests it moved some heavy elements' by next to nothing, and Bi's in Bi₂Se₃ by over half."], "values": {"sites": {"Sn": {"isomer_shift_mm_per_s": 1.63, "quadrupole_splitting_mm_per_s": -0.6, "Vzz_1e21_V_per_m2": 7.28, "asymmetry": 0, "Vzz_axis": "along c"}}}, "structure": {"cell": {"a": 4.54, "c": 9.649}, "sites": [["La", "2d", "1/3", "2/3", 0.2479], ["Pd", "2d", "1/3", "2/3", 0.5773], ["Pd", "2d", "1/3", "2/3", 0.9373], ["Al", "1a", 0, 0, 0], ["Sn", "1b", 0, 0, 0.5]], "relaxed_in": "r²SCAN", "starting_structure": "a calculated one from the Open Quantum Materials Database"}, "ground_state": {"method": "r²SCAN", "program": "dft", "energy_above_hull_meV_per_atom": 61, "magnetic_order": "none"}, "notes_on_the_results": {"notes": ["By Löwdin's projections, Sn's valence shell holds 1.35 s and 2.95 p electrons, of which the p orbital along the axis of Vzz holds 0.97 electrons, and the two across it 0.99 each on average. These counts move charge from anions to cations, so they compare only between sites with like neighbours, and to about 0.03 electron. In our tests an imbalance of under 0.2 electron followed the gradient poorly. In a few test crystals an s electron was worth about +3.6 mm/s of shift, and a p electron −0.4."]}, "run_times": {"this_property": ["r²SCAN single point with electric field gradients (8 atoms, 2,916 k-points): 10 s on 16 vCPUs (AMD EPYC).", "r²SCAN single point with electric field gradients (8 atoms, 1,125 k-points): 16 s on 4 vCPUs (AMD EPYC).", "r²SCAN single point (8 atoms, 605 k-points): 14 s on 4 vCPUs (AMD EPYC).", "Together these used 4.7 vCPU-minutes."]}}